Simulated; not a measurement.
{"formula": "BaS2F10", "space_group": "C2/c", "property": "electric field gradients and quadrupole couplings", "method": {"name": "r²SCAN+rVV10", "program": "dft", "known_error": "In our tests on 74 crystals, 83 quadrupole couplings of various elements lay typically 10% from the measured ones, and within 25% four times in five, though small ones can be far off."}, "notes": ["The gradients are for atoms at rest. Vzz is the tensor's principal value of largest size. A coupling is the size of eQVzz/h, for the isotope's tabulated quadrupole moment Q (Stone, IAEA, INDC(NDS)-0833, 2021). A site's number counts its element's sites in the structure's order.", "The remaining notes are on the crystal's structure and ground state.", "The gap of a halide in r²SCAN+rVV10 is typically 25 to 35% too narrow, by our tests."], "caution": "The crystal's structure or ground state is in some doubt; see the notes after the results.", "structure": {"cell": {"a": 16.582, "b": 4.503, "c": 10.429, "beta": 108.05}, "sites": [["Ba", "4e", 0, 0.0813, 0.25], ["S", "8f", 0.1506, 0.4371, 0.5455], ["F", "8f", 0.064, 0.2698, 0.5421], ["F", "8f", 0.0707, 0.4088, 0.8663], ["F", "8f", 0.1154, 0.2915, 0.137], ["F", "8f", 0.1665, 0.1372, 0.4548], ["F", "8f", 0.1998, 0.2743, 0.6832]], "relaxed_in": "r²SCAN+rVV10", "starting_structure": "a guess, made by putting other elements into another crystal's structure, and relaxing or resizing it with learned potentials"}, "values": {"sites": {"Ba": {"Vzz_1e21_V_per_m2": -14.4, "asymmetry": 0.72, "isotope": "137Ba", "quadrupole_coupling_size_MHz": 82.2, "highest_NQR_line_MHz": 44.5}, "S": {"Vzz_1e21_V_per_m2": -15.6, "asymmetry": 0.13, "Vzz_axis": "at 58° to its shortest bond (to F)", "isotope": "33S", "quadrupole_coupling_size_MHz": 26.1, "highest_NQR_line_MHz": 13.1}, "F1": {"Vzz_1e21_V_per_m2": 27.5, "asymmetry": 0.11}, "F2": {"Vzz_1e21_V_per_m2": 10.3, "asymmetry": 0.27}, "F3": {"Vzz_1e21_V_per_m2": 18.9, "asymmetry": 0.1}, "F4": {"Vzz_1e21_V_per_m2": 19.8, "asymmetry": 0.17}, "F5": {"Vzz_1e21_V_per_m2": 24.0, "asymmetry": 0.08}}}, "ground_state": {"method": "r²SCAN+rVV10", "program": "dft", "energy_above_hull_meV_per_atom": 84, "magnetic_order": "none"}, "notes_on_the_results": {"notes": ["Among the atoms of S, Vzz lies along 2 different directions.", "By Löwdin's projections, S's p orbital along the axis of Vzz holds 1.00 electrons, and the two across it 0.70 each on average. These counts move charge from anions to cations, so they compare only between sites with like neighbours, and to about 0.03 electron. In our tests such counts followed large changes of a gradient, but not always those of about 10%.", "The remaining notes are on the crystal's structure and ground state.", "The crystal's relaxation moved far from the starting structure."]}, "run_times": {"this_property": ["r²SCAN+rVV10 single point with electric field gradients (26 atoms, 120 k-points): 18 s on 16 vCPUs (AMD EPYC).", "r²SCAN+rVV10 single point (26 atoms, 120 k-points): 18 s on 16 vCPUs (AMD EPYC).", "Together these used 9.6 vCPU-minutes."]}}